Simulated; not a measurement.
{"fragment": "Cl", "formula": "Cl", "covered_by": "CO*, 8 in the cell, or 7.9 a nm²", "face": "Rh(111)", "about": "Part of a network of reactions for the thermal atomic layer deposition of Rh on itself. The slab was cut from the crystal at rev-vdW-DF2's lattice (a = 3.811 Å), and is 6.6 Å thick, with its lowest 50% of atoms held. In rev-vdW-DF2's tests of this slab with Cl, CO and an adatom, a finer k-mesh than the energies' moved an energy of adsorption by up to 0.01 eV (0.6%), a wider cell (where the site was the same) by 0.04 eV (2.1%), and more held layers by 0.06 eV (3.0%), where the percentages are of those energies' mean size. The clean slab has no moment in rev-vdW-DF2, but r²SCAN+rVV10 has a magnetic state that is 3 meV an atom lower, which isn't used.", "method": "Plane-wave PAW DFT in our DFT code. rev-vdW-DF2 made the structures and vibrations, from starts that learned potentials proposed, and r²SCAN+rVV10, optB88-vdW and RPBE are single points on those structures. optB88-vdW is close kin to rev-vdW-DF2, so their agreement shows little. RPBE has no dispersion, so it binds large fragments too weakly, to the slab and to each other. A star marks what is adsorbed. Energies are electronic, with no zero-point energy unless they say so. PET-MAD ran with D3 dispersion. The slab is Rh64, with its lowest 32 atoms held, in a cell of 1.01 nm² by 22.5 Å, with a dipole correction. Its k-mesh is 2×2 shifted for structures and 3×3 shifted for energies, which are extrapolated from a Gaussian smearing of 0.2 eV. Each energy had a search for lower electronic states. rev-vdW-DF2's also tested for a magnet, and the other methods have spin only where it found one. In a bond or a structure the slab's atoms are marked (s) and the layer's (l), and z is from the slab's highest atom under the layer alone. Atoms count as bonded within 1.22 times the sum of their covalent radii plus 0.1 Å, and hollows of different stacking aren't told apart. Wavenumbers are with the slab held still, so by the reduced mass the stretch of a bond to one of its atoms is too low, by up to about half where that atom is much the lighter. The layer is held still too, so the stretch of a heavy atom's bond to one of its light atoms can be several times too low. The layer's copies are spectators, and whatever the equation names is added to them. Every structure has that same count, which stay whole on the slab but are arranged anew, and its energy is taken against the layer alone, as its own search arranged it, which needn't be the lowest way. What is added can squeeze the spectators into the rest of a small cell, which can cost more than on a wide face at this coverage. Only a metal atom that is added, bare or in a complex, may bond to spectators, and not if one of its ligands is their like. Any other bond to one counts as another species, and so as another step. Whether such a layer would form, or last at a process's temperature, isn't tested here.", "the_layer_alone_in_rev-vdW-DF2": {"copies_by_their_bonds": {"C to 3 Rh": 8}}, "known_errors": ["Against 9 binding energies of H, O and small molecules on Ru, Rh and Ir, derived from measurements, the mean absolute error was 0.33 eV (29% of the mean size) in rev-vdW-DF2, 0.49 (43%) in r²SCAN+rVV10, 0.33 (29%) in optB88-vdW and 0.29 (25%) in RPBE. In rev-vdW-DF2, all of them were too strong. RPBE's error is mostly that of NH₃ and two alkanes, which it binds too weakly or not at all. In rev-vdW-DF2, 7 differences between them of over 0.2 eV (0.61 on average) were 25% off, and 100% had the right sign. So rev-vdW-DF2 missed our pass mark (0.2 eV and 25%, with differences under 50% off and 85% right in sign). Trends between faces are barely tested. No measured case had a halogen, a precursor or a large ligand, or was on Mo or a compound.", "That check is of clean faces. Among spectators only two values were checked, water's binding among O on Ru and CO's barrier to burning among O on Rh (with 0.44 of a layer, against the measured 0.5), and the mean absolute error was 0.18 eV (20% of the mean size) in rev-vdW-DF2, 0.33 (37%) in r²SCAN+rVV10, 0.18 (21%) in optB88-vdW and 0.27 (30%) in RPBE. These are too few for a pass.", "A lower arrangement may exist. A fragment that is no step's reactant has seldom had such a start.", "Of 161 random states and tops on covered faces, a search twice as long from another seed found one lower by over 0.1 eV for 29 (18%), by 1.12 eV at most, and only a higher one for 25. It found one for 1 of the 2 that had none.", "In 14 random cases with no spin in the narrower cells, VASP's r²SCAN+rVV10 gave the saddles' heights over their two ends within 0.008 eV of this program's on average (1.0% of their mean size), and 0.04 eV at worst."], "search": "The learned potential PET-MAD relaxed 56 starts, and then 48 changes to the lowest. Another learned potential relaxed the lowest again. DFT relaxed 5 of the proposed structures.", "reaction": "Cl(g) → Cl*", "its_energy_eV": {"covered": {"rev-vdW-DF2": -2.94, "r²SCAN+rVV10": -3.24, "optB88-vdW": -2.99, "RPBE": -2.2, "range": "1.04 eV, 37% of their mean size (0.30 eV without RPBE)", "signs": "agree"}, "clean": {"rev-vdW-DF2": -3.6, "r²SCAN+rVV10": -3.81, "optB88-vdW": -3.52, "RPBE": -2.95}}, "rise_from_the_clean_face_eV": {"rev-vdW-DF2": 0.66, "r²SCAN+rVV10": 0.58, "optB88-vdW": 0.53, "RPBE": 0.75, "range": "0.22 eV, 35% of their mean size (0.13 eV without RPBE)", "signs": "agree"}, "in_rev-vdW-DF2": {"bonded": "Cl to 3 Rh", "bonded_on_the_clean_face": "Cl to 3 Rh", "bonds_to_the_slab_Å": {"Cl1–Rh(s)": [2.42, 2.45, 2.45]}, "bader_charge_e": -0.31, "work_function_eV": {"the_layer_alone": 7.17, "with_it": 6.78}, "wavenumbers_cm-1": "126 159 235", "to_the_nearest_spectators_Å": ["Cl1–C(l) 3.18", "Cl1–C(l) 3.38", "Cl1–C(l) 3.38"], "structure_Å": "Cl1 0.00 0.00 1.77; Rh(s) -1.32 0.83 -0.12; Rh(s) 0.01 -1.49 -0.14; Rh(s) 1.39 0.84 -0.07; C(l) -2.84 -1.43 1.85; C(l) -0.34 3.37 1.82; C(l) 2.88 1.74 1.45"}, "run_times": ["a search for a fragment's layers with the learned potential PET-MAD (104 atoms): 1,546 s on 16 vCPUs (AMD EPYC).", "anneals by molecular dynamics, and relaxations with a learned potential, and not DFT (80 atoms): 103 s on one shared H100.", "relaxations with a learned potential, and not DFT, 2 runs (80 to 81 atoms): 1 to 4 s each on one shared H100.", "rev-vdW-DF2 relaxation of a slab in our DFT code, 9 runs (80 to 81 atoms): 43 to 307 s each on 16 vCPUs (AMD EPYC, Intel Xeon).", "rev-vdW-DF2 single point on a slab in our DFT code, with a search for lower electronic states, 4 runs (80 to 81 atoms): 22 to 773 s each on 16 vCPUs (AMD EPYC, Intel Xeon).", "a search for a fragment's poses with the learned potential PET-MAD (65 atoms): 40 s on 16 vCPUs (AMD EPYC).", "a search for a fragment's poses among spectators with the learned potential PET-MAD (81 atoms): 395 s on 16 vCPUs (Intel Xeon).", "r²SCAN+rVV10 single point on a slab in our DFT code, with a search for lower electronic states, 2 runs (80 to 81 atoms): 174 to 198 s each on 16 vCPUs (AMD EPYC).", "optB88-vdW single point on a slab in our DFT code, with a search for lower electronic states, 2 runs (80 to 81 atoms): 42 to 156 s each on 16 vCPUs (AMD EPYC, Intel Xeon).", "RPBE single point on a slab in our DFT code, with a search for lower electronic states, 2 runs (80 to 81 atoms): 61 to 62 s each on 16 vCPUs (Intel Xeon).", "rev-vdW-DF2 force constants of an adsorbate by finite differences in our DFT code (81 atoms): 78 s on 16 vCPUs (AMD EPYC)."]}